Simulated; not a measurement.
{"formula": "Hf2MoPd", "space_group": "P4/mmm", "property": "relaxed structure and formation energy", "method": {"name": "r²SCAN", "program": "dft", "known_error": "On alloys and other crystals with few anions or none in our tests, it missed measured formation enthalpies by 0.05 eV per atom and volumes by 1.5% on average. Its competing phases and elements may have used one too. Put on one zero, their energies agreed within 0.13 meV per atom in nine of ten, but about one magnetic run in fifty ended in another state."}, "notes": ["A learned potential took the relaxation's first steps, and DFT finished it. No distortion of lower symmetry was looked for, except any that an order of spins or orbitals brings, so the crystal may be unstable against one.", "The values with spin–orbit coupling rest on a further run, with no atom moved. All the others leave it out.", "The hull is built from a list of measured and predicted phases of these elements, in the same method. Most of those were relaxed by a learned potential and then loosely by DFT, which in a few left the potential's cell as it was.", "In our tests the cohesive energies of 22 transition metals missed by 0.4 eV per atom on average, and a compound carries its elements' errors in proportion.", "The states at the Fermi level are averaged over about 0.1 eV."], "caution": "Some of these results are doubtful; see the notes after them.", "values": {"formation_energy_eV_per_atom": -0.454, "energy_above_hull_meV_per_atom": 0, "cohesive_energy_eV_per_atom": 6.07, "band_gap_eV": 0.0, "states_at_fermi_level_per_eV_per_atom": 0.61, "unenhanced_sommerfeld_coefficient_mJ_per_K2_per_mol_of_atoms": 1.44, "density_g_per_cm3": 12.86, "volume_Å3_per_atom": 18.06, "magnetic_order": "none", "formation_energy_with_spin_orbit_eV_per_atom": -0.457, "band_gap_with_spin_orbit_eV": 0.0, "states_at_fermi_level_with_spin_orbit_per_eV_per_atom": 0.62, "dimensions_of_bonding": 3, "is_polar": false, "nearest_neighbours_Å": {"Hf–Mo": 2.83, "Hf–Pd": 2.9}, "neighbours": {"Hf": "4 Mo at 2.83 Å, 4 Pd at 2.90 Å and 6 Hf (1 at 3.15, 4 at 3.32 and 1 at 3.39 Å)", "Mo": "8 Hf at 2.83 Å, 2 Pd at 3.27 Å and 4 Mo at 3.32 Å", "Pd": "8 Hf at 2.90 Å, 2 Mo at 3.27 Å and 4 Pd at 3.32 Å"}, "lowest_mixture_of_other_formulas": [{"formula": "HfMo2", "space_group": "Fd-3m", "share_of_atoms": 0.375, "formation_energy_eV_per_atom": -0.166, "structure_is_from": "the Materials Project"}, {"formula": "Hf2Pd", "space_group": "I4/mmm", "share_of_atoms": 0.375, "formation_energy_eV_per_atom": -0.514, "structure_is_from": "the Materials Project"}, {"formula": "HfPd", "space_group": "Cmcm", "share_of_atoms": 0.25, "formation_energy_eV_per_atom": -0.684, "structure_is_from": "the Materials Project"}], "energy_above_that_mixture_meV_per_atom": -28}, "structure": {"cell": {"a": 3.324, "c": 6.538}, "sites": [["Hf", "2g", 0, 0, 0.241], ["Mo", "1c", 0.5, 0.5, 0], ["Pd", "1d", 0.5, 0.5, 0.5]], "relaxed_in": "r²SCAN", "before_relaxation": {"source": "a calculated one from the Open Quantum Materials Database", "space_group": "P4/mmm", "cell": {"a": 3.332, "c": 6.555}, "sites": [["Hf", "2g", 0, 0, 0.2409], ["Mo", "1c", 0.5, 0.5, 0], ["Pd", "1d", 0.5, 0.5, 0.5]]}}, "notes_on_the_results": {"notes": ["The formation energy is relative to hcp Hf, bcc Mo and fcc Pd (ferromagnetic in r²SCAN, unlike the real metal; the moments lower it by about 10 meV per atom).", "Learned potentials relaxed some other structures of this formula and put them higher, and DFT didn't calculate them, so one may still be lower. The nearest is in space group Fm-3m, and is estimated to lie about 25 meV per atom higher.", "The relaxed crystal is itself among the listed phases, one from OQMD.", "No lower state came from starting with parallel or opposed spins."]}, "run_times": {"relaxation_and_ground_state": ["The learned potential PET-MAD, first guess at the structure, which DFT may not use (4 atoms): 13 s on 4 vCPUs (AMD EPYC).", "r²SCAN single point, 11 runs: from 5 s (4 atoms, 512 k-points, light settings) to 25 s (8 atoms, 256 k-points, spin-polarised, light settings) on 4 vCPUs (AMD EPYC), summing to 2.3 min.", "r²SCAN relaxation (4 atoms, 512 k-points, 5 steps): 12 s on 4 vCPUs (AMD EPYC).", "r²SCAN relaxation (4 atoms, 2,744 k-points, 4 steps): 13 s on 16 vCPUs (AMD EPYC).", "r²SCAN single point with band energies (4 atoms, 576 k-points, bands at 269 k-points): 15 s on 4 vCPUs (AMD EPYC).", "r²SCAN single point with density of states (4 atoms, 2,000 k-points): 19 s on 4 vCPUs (AMD EPYC).", "r²SCAN+SOC single point with density of states (4 atoms, 2,000 k-points): 26 s on 16 vCPUs (AMD EPYC).", "Together these used 23 vCPU-minutes."]}}